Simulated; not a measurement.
{"property": "binding of a point defect to a dislocation", "host": "C", "host_structure": "diamond-cubic", "dislocation": "perfect 60° dislocation", "burgers_vector": "1/2⟨110⟩, 2.52 Å long", "line": "⟨110⟩", "glide_plane": "{111}", "form": "glide set, with a 5/7 ring and its core atoms paired along the line (rings as seen along the line)", "defect": "O in place of C", "series": ["Substitutes for C, and its vacancy, at the perfect 60° dislocation (glide set) in diamond, by defect", "O in place of C at the dislocations of diamond, by dislocation", "Substitutional O at the perfect 60° dislocation (glide set) in diamond-cubic elements, by host"], "definition": "The defect's energy in the perfect crystal less that at its best place found at the core, each over the same cell without it, so that a positive value means attraction. The defect is defined by the atoms added and removed, and may take any shape. The main value has the Fermi level at the middle of each method's own gap, and on each side the charge that HSE06 makes stable there, among those found. The cores' own bands keep their filling.", "cell": "A periodic cell of 576 atoms, 10.1 Å long along the line, has two straight dislocations of opposite sign. Each lies 12 Å from the nearest other, and the cell was strained to cancel its mean stress, except along the line. They were begun undissociated, and the cell is too small for widely split partials. One dislocation takes the defect.", "method": "Plane-wave PAW DFT in our DFT code, at 0 K, with no vibrations or spin–orbit coupling. Every run has a cutoff of 330 eV (the middle of its fade, and below the program's default for many elements) and Gaussian smearing of 0.01 eV. r²SCAN relaxed the structures, at its own lattice. The values in HSE06 and a dielectric-dependent r²SCAN hybrid (17.3% exact exchange, which is 1/ε∞ in r²SCAN) are single points on those. Each supercell's energy follows our DFT code's search for lower electronic states, magnetic ones included. The reference is a perfect supercell of 576 atoms with the same length along the line. Forces are under 0.02 eV/Å, at the k-point (¼, ¼, ¼). Charged cells have Kumagai and Oba's correction, with r²SCAN's static permittivity (a mean of 5.8), and the two cells are aligned by the potential at the atoms farthest from the cores. A charge counts only where our own test finds its carriers bound to the defect, and not spread through the cell or along a core. A carrier that only a hybrid's own relaxation would trap is missed.", "search": "At the core the learned potential PET-MAD made 79 relaxations, from unlike sites and from random leaps. At each charge of the main search another learned potential relaxed 59 starts. DFT relaxed 14 structures: the lowest of those and some sites picked for their strain or bonding, and at other charges its own lowest. The perfect crystal was searched likewise, with 11 in DFT.", "known_errors": "This kind of calculation missed its small check against measurements. In Si, r²SCAN binds neutral O 44% and neutral B 90% more strongly than measured, and neutral Au 53% more weakly, though measurements average over sites. A weaker check of sites, mostly against images of nitride alloys, passed with 9 of 10: in eight cases in GaN, AlN and diamond (four from one experiment) r²SCAN puts the solute on the observed side of the core, as its size alone would, and in GaN it picks the dislocation that gathers more Al, but not the one that gathers more Mg. Binding energies in other hosts, and the charge levels, are unchecked. In 15 repeats, a cell with 1.8 times the atoms changed r²SCAN's binding by 0.025 eV (3%) on average, and by up to 0.08 eV (20%) for a charged dopant in GaAs. In 5, a longer line changed it by 0.016 eV (1%) on average. In 29 random cases, two searches from different seeds, one twice as wide and neither with exchanges of atoms, gave main values within 0.05 eV in 25. For a vacancy and an interstitial in SiC they differed by 0.6 and 0.7 eV (19 and 66%). In 6 cases the energy at some charge differed by over 0.1 eV, so the other charges and the levels are less sure. On 67 bindings in 14 semiconductors, r²SCAN in VASP differed by 0.024 eV (2%) on average, and at most by 0.18 eV (43%), for Cu in InP. That leaves out five in which VASP ended in another spin state, and those in which it gave no value. In 58 tests of r²SCAN, PBEsol and RPBE on small cells, these settings gave forces within 0.5% of those at 600 eV with the default cores.", "charge": {"at_the_core": 0, "in_the_perfect_crystal": 0}, "binding_energy_eV": {"r²SCAN": 4.56, "HSE06": 4.63, "dielectric-dependent r²SCAN hybrid": 4.51}, "agreement": "All find attraction. They span 0.12 eV, or 3% of their mean size.", "by_charge": {"+2": {"r²SCAN at the core": "not calculated", "r²SCAN in the perfect crystal": "4 C at 1.65–1.70 Å, 0.0 μB, and metastable, as freeing carriers to a band gains 0.11 eV"}, "+1": {"r²SCAN at the core": "2 C at 1.42–1.44 Å, 1.0 μB", "r²SCAN in the perfect crystal": "3 C at 1.54–1.55 Å, 1.0 μB", "binding_eV": {"r²SCAN": 4.05, "HSE06": 3.97}}, "0": {"r²SCAN at the core": "2 C at 1.37–1.38 Å, 0.0 μB", "r²SCAN in the perfect crystal": "2 C at 1.42 Å, 0.0 μB", "binding_eV": {"r²SCAN": 4.56, "HSE06": 4.63}}, "−1": {"r²SCAN at the core": "2 C at 1.36–1.38 Å, 1.0 μB", "r²SCAN in the perfect crystal": "2 C at 1.40 Å, 1.0 μB", "binding_eV": {"r²SCAN": 5.33, "HSE06": 5.33}}, "−2": {"r²SCAN at the core": "2 C at 1.38 Å, 0.0 μB, but not stable while the clean core is neutral, so the core itself may hold these carriers", "r²SCAN in the perfect crystal": "2 C at 1.37 Å, 0.0 μB, and metastable, as freeing carriers to a band gains 0.15 eV"}}, "charge_levels": {"about": "Transitions between the charges that count, in eV above the perfect crystal's valence edge, so with no shallow, hydrogen-like ones. HSE06 has only the charges that r²SCAN makes stable, or nearly so, in or near its gap, at the core or in the crystal. The core's are given only within the window in which the clean core stays neutral, as judged by the clean array's bands and by opening a bond to trap two carriers. Here it's narrowed by a deeper trap, which separate runs found by relaxing a guest's charged form without the guest.", "r²SCAN": {"crystal's_gap": 4.38, "in_the_perfect_crystal": {"+1/0": 1.48, "0/−1": 3.55}, "window": [0.06, 3.38], "at_the_core": {"+1/0": 0.97, "0/−1": 2.78}, "binding_eV_with_the_Fermi_level_at_the_window's_ends": [4.05, 5.16]}, "HSE06": {"crystal's_gap": 5.29, "in_the_perfect_crystal": {"+2/+1": 0.3, "+1/0": 2.06, "0/−1": 4.11, "−1/−2": 5.13}, "window": [0.05, 4.2], "at_the_core": {"+1/0": 1.39, "0/−1": 3.42}, "binding_eV_with_the_Fermi_level_at_the_window's_ends": [3.72, 5.33]}}, "by_place": {"about": "r²SCAN's binding at each unlike place that it relaxed, with the charge 0 there and in the perfect crystal.", "columns": ["x from the core's middle (Å)", "y", "the clean site's volume (% over the crystal's)", "nearest atoms", "binding (eV)"], "rows": [[-0.7, 1.2, 7.3, "2 C at 1.37–1.38 Å", 4.56], [-0.7, 1.1, 5.1, "2 C at 1.36–1.40 Å, with 2 μB, for 0 in the crystal", 4.26], [-2.8, 1.1, -1.2, "2 C at 1.38–1.40 Å", 4.16], [-0.8, -1.4, 22.0, "2 C at 1.42–1.43 Å", 4.04], [-0.8, -1.4, 23.7, "2 C at 1.43 Å", 4.0], [-1.6, 3.1, -11.4, "2 C at 1.39–1.40 Å", 1.8], [-5.2, 6.8, -0.2, "2 C at 1.41–1.42 Å", 0.18, "between the dislocations"]]}, "structures_in_r²SCAN": {"about": "Of the main states. Atoms are given in Å from the guest, with z along the line, and at the core y normal to {111}. The crystal's nearest neighbours are 1.54 Å apart. A Löwdin charge depends on its basis, and suits only a comparison of the two places.", "clean_core": {"period_ang": 5.03, "in_5.03_ang_of_line": {"rings_of_3_4_5_or_7_atoms": {"5": 5, "7": 6}, "atoms_without_their_four_usual_neighbours": {}}, "shortest_and_longest_bonds_ang": {"C–C": [1.45, 1.84]}, "least_and_greatest_bond_angle_deg": [93, 139]}, "at_the_core": {"ang_from_the_core's_middle": 1.3, "side": "the extra half-plane's (compressed)", "clean_site's_Voronoi_volume_percent_over_the_crystal's": 7.3, "clean_site's_neighbours": {"C": 4}, "electron's_potential_energy_at_the_clean_site_over_the_far_atoms'_eV": 0.19, "nearest_atoms": "2 C at 1.37–1.38 Å", "ang_off_its_site": 0.87, "host_atoms_that_moved_over_0.3_bonds": 0, "Lowdin_charge_e": -0.29, "moment_added_to_the_cell_muB": 0.0, "atoms": ["O 0.00 0.00 0.00", "C -1.10 -0.76 0.29", "C -0.07 1.38 0.01", "C 1.73 -0.18 1.03", "C -1.88 -0.33 -1.00", "C 1.32 1.83 -0.14", "C 2.14 -0.81 -0.41", "C -0.76 1.86 -1.21", "C -0.73 1.82 1.32", "C 1.61 -0.17 -1.75", "C -1.82 -0.32 1.55", "C -0.65 -2.32 0.47", "C 0.16 -0.01 -2.51", "C -1.05 -0.79 -2.19", "C 1.96 1.30 1.07", "C 0.32 -0.09 2.62", "C -2.09 1.23 -1.11"]}, "in_the_perfect_crystal": {"nearest_atoms": "2 C at 1.42 Å", "ang_off_its_site": 0.33, "host_atoms_that_moved_over_0.3_bonds": 0, "Lowdin_charge_e": -0.28, "moment_added_to_the_cell_muB": 0.0, "relaxation_volume_from_the_cell's_pressure_ang3": 4.3, "atoms": ["O 0.00 0.00 0.00", "C -1.36 -0.39 0.15", "C 0.82 -0.39 -1.10", "C 1.00 -0.41 1.72", "C 0.14 2.01 0.24", "C 0.12 0.18 -2.32", "C -1.33 -1.90 0.21", "C -2.07 0.18 -1.06", "C 0.86 -1.90 -1.05", "C -2.00 0.19 1.46", "C 2.27 0.19 -1.00", "C 0.88 -1.87 1.51", "C -0.59 2.28 -1.03", "C -0.60 -2.41 -1.05", "C -1.33 -0.33 -2.31"]}}, "run_times": ["r²SCAN relaxation of the host alone in the dipole's cell, with a search for lower electronic states, in our DFT code (576 atoms): 324 s on 8 vCPUs (AMD EPYC).", "a search of a defect's sites and shapes, with the learned potential PET-MAD, 2 runs (576 atoms): 383 to 570 s each on 16 vCPUs (AMD EPYC, Intel Xeon).", "r²SCAN relaxation of the defect in the dipole's cell, with a search for lower electronic states, in our DFT code, 14 runs (576 atoms): 15 to 52 s each on one H100.", "relaxations with a learned potential, and not DFT, 10 runs (576 atoms): 8 to 22 s each on one shared H100.", "r²SCAN relaxation of the host after the guest has left, in the dipole's cell, with a search for lower electronic states, in our DFT code, 6 runs (576 atoms): 15 to 38 s each on one H100.", "HSE06 single point of the defect in the dipole's cell, with a search for lower electronic states, in our DFT code, 4 runs (576 atoms): 24 to 26 s each on one H100.", "HSE06 single point of the host alone in the dipole's cell, with a search for lower electronic states, in our DFT code (576 atoms): 25 s on one H200.", "r²SCAN relaxation of carriers that the clean core traps, in the dipole's cell, with a search for lower electronic states, in our DFT code, 2 runs (576 atoms): 323 to 1,879 s each on 8 vCPUs (AMD EPYC).", "dielectric-dependent r²SCAN hybrid single point of the defect in the dipole's cell, with a search for lower electronic states, in our DFT code (576 atoms): 28 s on one H100.", "dielectric-dependent r²SCAN hybrid single point of the host alone in the dipole's cell, with a search for lower electronic states, in our DFT code (576 atoms): 32 s on one H200.", "r²SCAN relaxation of the host alone in the perfect supercell, with a search for lower electronic states, in our DFT code (576 atoms): 261 s on 8 vCPUs (AMD EPYC).", "r²SCAN relaxation of the defect in the perfect supercell, with a search for lower electronic states, in our DFT code, 8 runs (576 atoms): 416 to 1,785 s each on 8 vCPUs (AMD EPYC).", "r²SCAN relaxation of the defect in the perfect supercell, with a search for lower electronic states, in our DFT code, 3 runs (576 atoms): 32 to 58 s each on one H100.", "HSE06 single point of the defect in the perfect supercell, with a search for lower electronic states, in our DFT code, 4 runs (576 atoms): 23 to 31 s each on one H100.", "HSE06 single point of the host alone in the perfect supercell, with a search for lower electronic states, in our DFT code (576 atoms): 25 s on one H200.", "HSE06 single point of the defect in the perfect supercell, with a search for lower electronic states, in our DFT code (576 atoms): 27 s on one H200.", "dielectric-dependent r²SCAN hybrid single point of the defect in the perfect supercell, with a search for lower electronic states, in our DFT code (576 atoms): 32 s on one H100.", "dielectric-dependent r²SCAN hybrid single point of the host alone in the perfect supercell, with a search for lower electronic states, in our DFT code (576 atoms): 42 s on one H200."]}